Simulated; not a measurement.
{"formula": "Ti2Te2S", "space_group": "P2_1/m", "property": "orbital make-up of the electronic states", "method": {"name": "r²SCAN, with Löwdin's projections of the states", "program": "our DFT code", "known_error": "In our tests on 61 crystals, our DFT code and VASP agreed within 0.05 eV on a centre and 1 point on a share nine times in ten, but another choice of orbitals often changes a share by 10 to 60% of itself, and typically moves a centre by 0.1 eV, or by 0.3 for an early metal's d and 0.7 for a metal's p."}, "notes": ["Our DFT code projects the states on free atoms' orbitals, made orthogonal by Löwdin's method, and our own script averages over energy, so counts and shares are approximate.", "A shell's centre is the mean energy of the middle 80% of its filled states, over all its element's atoms, and its marks are the means around their 10% and 90% points. Its count includes its share of the bonds, so a formally empty shell has one too.", "Energies are from the Fermi level, and states are counted down to −17 eV. A shell may have gaps between its marks, so its centre is a mean and needn't be a level. Weight in a distant band can pull a mark far out, and the centre too.", "Densities of states are of both spins, and are converged to about 5%, except beside narrow peaks and in dips. Those at the Fermi level are averaged over about 0.1 eV, so beside a steep edge they take in its tail.", "The rest of the states lies in shells that aren't named, such as most elements' outer s, or in no orbital, as between the atoms. Most metals' empty p shells aren't projected on, so their neighbours' counts and shares take in part of that weight.", "These states are calculated without spin–orbit coupling, which would split Te 5p.", "The remaining notes are on the crystal's structure and ground state.", "Without a U, r²SCAN can turn an insulating sulfide or selenide with moments into a metal, as r²SCAN did GaV₄S₈ in our tests, though most such metals had no gap in HSE06 either.", "r²SCAN can give a metal moments that are too large, or that the real one lacks, and can choose the wrong order."], "caution": "The crystal's structure or ground state is in some doubt; see the notes after the results.", "structure": {"cell": {"a": 6.743, "b": 3.758, "c": 9.799, "beta": 109.01}, "sites": [["Ti", "2e", 0.1403, 0.25, 0.1674], ["Ti", "2e", 0.3177, 0.25, 0.5079], ["Te", "2e", 0.7314, 0.25, 0.9875], ["Te", "2e", 0.9892, 0.25, 0.6588], ["S", "2e", 0.5055, 0.25, 0.3391]], "relaxed_in": "r²SCAN", "starting_structure": "a calculated one from the Open Quantum Materials Database"}, "values": {"filled_shells": {"Ti 3d": {"electrons_per_atom": 2.8, "centre_eV": -2.37, "lower_mark_eV": -6.3, "upper_mark_eV": -0.3}, "Te 5s": {"electrons_per_atom": 1.8, "centre_eV": -11.54, "lower_mark_eV": -12.4, "upper_mark_eV": -9.1}, "Te 5p": {"electrons_per_atom": 4.4, "centre_eV": -3.13, "lower_mark_eV": -5.2, "upper_mark_eV": -1.5}, "S 3p": {"electrons_per_atom": 4.6, "centre_eV": -4.49, "lower_mark_eV": -5.6, "upper_mark_eV": -2.8}}, "states_at_the_fermi_level_per_eV_per_atom": 0.44, "mean_states_per_eV_per_atom_in_ranges_from_the_fermi_level": {"−1.5 to 0 eV": 0.41, "−0.3 to 0 eV": 0.47, "0 to 0.3 eV": 0.5, "0 to 1.5 eV": 1.01}, "shares_at_the_fermi_level_percent": {"Ti 3d": 81, "Te 5p": 12, "S 3p": 3, "the rest": 4}, "states_at_the_fermi_level_per_eV_per_atom_of_its_element": {"Ti 3d": 0.88, "Te 5s": 0.005, "Te 5p": 0.13, "S 3p": 0.058}}, "ground_state": {"method": "r²SCAN", "program": "our DFT code", "energy_above_hull_meV_per_atom": 47, "magnetic_order": "ferrimagnetic", "kind_of_order_is_decided_in_this_method": false}, "notes_on_the_results": {"notes": ["Within 1.5 eV of the Fermi level the density of states, per eV and atom and averaged over about 0.1 eV, is highest (1.42) at +0.80 eV. Within 1.5 eV of the Fermi level it is lowest (0.24) at −1.00 eV.", "The remaining notes are on the crystal's structure and ground state.", "The magnetic order is undecided, since the lowest states are too close to rank with confidence.", "Against the structure on which the magnetic orders were first compared, the lowest one's relaxation strains the crystal by up to 1.8% and shifts atoms by up to 0.09 Å."]}, "run_times": {"this_property": ["Our DFT code, r²SCAN single point with density of states (10 atoms, 240 k-points, 1,386-point k-mesh for the density of states, spin-polarised): 1.7 min on 16 vCPUs (AMD EPYC)."]}}